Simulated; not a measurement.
{"material": "A free film of rutile (P4₂/mnm) SnO2 with (100) faces, 6 layers of cations thick, at +2% biaxial strain, bare", "series": ["A free film of rutile (P4₂/mnm) SnO2 with (100) faces, 6 layers of cations thick, bare. What changes is the strain.", "A free film of a compound in the phase rutile (P4₂/mnm) with (100) faces, 6 layers of cations thick, at +2% biaxial strain, bare. What changes is the compound."], "method": "Plane-wave PAW DFT in VASP 6.6.1, with static nuclei and a 600 eV cutoff, on a neutral periodic film of Sn6O12 with 14 Å of vacuum and a dipole correction. It was cut from the crystal's r²SCAN+rVV10 structure (indexed on a cell of 4.748, 4.748 and 3.201 Å at 90.0°, 90.0° and 90.0°), with a face of 3.265 × 4.843 Å at 90.0°. Energies are on a 5×2 k-mesh that is shifted off Γ. Levels are on a 6×4 one with Γ, which can miss a band's edge, and so are HSE06's energies, as differences from r²SCAN+rVV10's. One-shot HSE06 is HSE06's energy and levels on r²SCAN+rVV10's orbitals, without self-consistency. There is no vibrational energy, substrate or electrode. The learned potential PET-MAD, with an electrostatic term of ours, relaxed 139 arrangements of a face on 1 cut between the layers of cations, with the inside held, and then 10 whole films. With its steps, r²SCAN+rVV10 relaxed 1 structure. No larger cell was searched, and no other phase unless the film fell into it. Every atom was free, with no symmetry. The other functionals' values are single points on that structure and on its crystal's. By our own marks, a film keeps its phase if at most a twentieth of its middle layers' bonds break, as few are new, and as vectors they lie within 0.35 Å of the crystal's on average. A bond that moves by over 1.2 Å counts as broken.", "known_errors": ["r²SCAN+rVV10's bare surface energies, as means over Wulff shapes, against 17 measured on oxides, nearly all by calorimetry on powders: 28% off on average (our mark is 25%), and 7 are too large in size; the changes between them are 79% off (mark 50%), and 37 of 49 go the right way. This missed our marks. The measurements disagree too: monoclinic ZrO2 has 3.45 J/m² by its heat of solution (Radha et al., 2009), and 1.93 by that of adsorbing water (Drazin and Castro, 2015).", "r²SCAN+rVV10's shifts of the outer atoms, against 18 from diffraction on TiO2, Al2O3, MgO and ZnO: 64% off on average (our mark is 40%), and 12 are too large in size; 16 of 18 have the right sign. This missed our marks.", "The crystals' ionisation energies in HSE06, one-shot or self-consistent, against 9 from photoemission on oxides and GaN: 7% off on average (our mark is 10%), and 3 are too large in size; the changes between them are 71% off (mark 50%), and 24 of 27 go the right way. This missed our marks.", "A search with twice the effort, from another seed, found a lower form, by over 0.02 J/m², in 0 of 40 bare films that keep their phase. The largest gain was 0.00 J/m², or 0% of their mean surface energy.", "The records give the forms so found, but a film with no such start may have missed as much.", "In PBEsol, Quantum ESPRESSO's energies for each area differ from VASP's by 1.1% on average, in 82 of our bare films.", "On average over the 16 of our bare SnO2 films that had both, one-shot HSE06 differs from self-consistent HSE06 by 1.1% in the energy for each area, +0.05 eV (+0.6%) in the ionisation energy and +0.01 eV (+0.5%) in the gap."], "thickness_at_the_crystal's_density_nm": 1.39, "r²SCAN+rVV10_phase": "Of the 18 bonds that its middle has as cut, it has broken 0, and it has made 0 new. As vectors they lie 0.01 Å from the crystal's. The coordination there is 6.0. So it keeps its phase.", "energies": {"about": "The film's energy over that of its crystal under the same strain, for the area of its two faces, so it's their mean.", "surface_energy_J_per_m2": {"r²SCAN+rVV10": 1.692, "r²SCAN": 1.465, "PBEsol": 1.287, "LDA": 1.545, "one-shot HSE06": 1.351, "spread_as_percent_of_the_main_value": 24}, "the_compound's_usual_phase": "rutile (P4₂/mnm)", "the_film's_energy_over_that_phase's_crystal_meV_per_cation": {"r²SCAN+rVV10": 581.7, "r²SCAN": 504.1, "PBEsol": 437.7, "LDA": 540.4, "one-shot HSE06": 480.7}, "its_own_crystal's_part_of_that_meV_per_cation": {"r²SCAN+rVV10": 25.3, "r²SCAN": 22.4, "PBEsol": 14.4, "LDA": 32.2, "one-shot HSE06": 36.3}}, "r²SCAN+rVV10_stress": {"about": "The film's stress beyond its crystal's, as the mean of its two faces. It's positive where a face would shrink, and x is along the cell's first axis.", "surface_stress_N_per_m": {"xx": 4.7, "yy": -1.02, "xy": 0.0}, "the_crystal's_own_GPa": {"xx": 7.42, "yy": 3.62, "xy": 0.01}}, "levels_eV": {"the_top's_vacuum_over_the_bottom's": {"r²SCAN+rVV10": 0.0, "r²SCAN": 0.0, "PBEsol": 0.0, "LDA": 0.0}, "about_the_edges": "Against the vacuum beside each face. The film's own edges are its last filled and first empty levels, wherever in the film they lie. The crystal's edges are those of the bulk, placed by the mean potential at the middle layers' cations, so they leave out surface states and confinement.", "the_film's_own_edges": {"r²SCAN+rVV10": {"top": {"ionisation_energy": 8.32, "electron_affinity": 6.46}, "bottom": {"ionisation_energy": 8.32, "electron_affinity": 6.46}, "gap": 1.85}, "one-shot HSE06": {"top": {"ionisation_energy": 9.08, "electron_affinity": 6.29}, "bottom": {"ionisation_energy": 9.08, "electron_affinity": 6.3}, "gap": 2.79}}, "the_crystal's_edges": {"r²SCAN+rVV10": {"top": {"ionisation_energy": 8.33, "electron_affinity": 6.76}, "bottom": {"ionisation_energy": 8.33, "electron_affinity": 6.76}, "gap": 1.56}, "one-shot HSE06": {"top": {"ionisation_energy": 9.19, "electron_affinity": 6.56}, "bottom": {"ionisation_energy": 9.2, "electron_affinity": 6.56}, "gap": 2.64}}}, "r²SCAN+rVV10_structure": {"about": "Coordinations are Hoppe's effective ones, with their weighted bond lengths. An anion's charge is Bader's, with its hydrogens'. A face's anions are those down to 1.2 Å under its outer layer of cations.", "space_group_within_0.05_A": "Pmn2_1", "its_cut_leaves_two_like_faces": true, "the_crystal": {"coordination": 6.0, "bond_A": 2.073, "bader_charge_e": 2.59, "anions": ["4 O on 3 cations at 2.07 Å, -1.29 e"]}, "layers_of_cations_from_the_top": {"coordination": [4.8, 6.0, 6.0, 6.0, 6.0, 4.8], "bond_A": [2.058, 2.072, 2.074, 2.074, 2.072, 2.058], "bader_charge_e": [2.44, 2.58, 2.59, 2.59, 2.58, 2.44]}, "spacings_between_them_A": [2.353, 2.315, 2.317, 2.315, 2.353], "their_changes_from_the_crystal's_percent": [1.8, 0.1, 0.2, 0.1, 1.8], "each_face's_anions_and_any_foreign_ones_inside": {"top": ["1 O on 2 cations at 2.01 Å, -1.15 e", "1 O on 3 cations at 2.11 Å, -1.27 e"], "bottom": ["1 O on 2 cations at 2.01 Å, -1.15 e", "1 O on 3 cations at 2.11 Å, -1.27 e"]}, "cell_A": [[3.265, 0.0, 0.0], [0.0, 4.843, 0.0], [0.0, 0.0, 27.7]], "fractional_positions": {"O": "0.0013 0.3552 0.7471; 0.0013 0.7073 0.6793; 0.5013 0.1894 0.6576; 0.5013 0.8007 0.5927; 0.0012 0.3019 0.5747; 0.0012 0.6826 0.5089; 0.5012 0.1826 0.4911; 0.5012 0.8019 0.4253; 0.0012 0.3008 0.4073; 0.0012 0.6893 0.3424; 0.5011 0.2072 0.3207; 0.5012 0.8553 0.2529", "Sn": "0.5013 0.4781 0.7104; 0.0013 0.9924 0.6254; 0.5012 0.4923 0.5418; 0.0012 0.9923 0.4582; 0.5012 0.4924 0.3746; 0.0012 0.9781 0.2896"}}, "run_times": ["a crystal's r²SCAN+rVV10 relaxation in VASP, with steps from PET-MAD, 2 runs (6 atoms): 361 to 398 s each on 16 vCPUs (AMD EPYC).", "a search of the faces with the learned potential PET-MAD, 2 runs (18 atoms): 67 to 107 s each on 16 vCPUs (AMD EPYC).", "a film's r²SCAN+rVV10 relaxation in VASP, with steps from PET-MAD (18 atoms): 770 s on 16 vCPUs (AMD EPYC).", "a film's single points in VASP, in r²SCAN+rVV10, r²SCAN, PBEsol and the LDA, with Bader's charges by critic2 (18 atoms): 354 s on 16 vCPUs (AMD EPYC).", "a film's one-shot HSE06 single point in VASP, after one in r²SCAN+rVV10 (18 atoms): 521 s on 16 vCPUs (AMD EPYC).", "a crystal's single points in VASP, in r²SCAN+rVV10, r²SCAN, PBEsol and the LDA, with Bader's charges by critic2, 2 runs (6 atoms): 162 to 302 s each on 8 vCPUs (AMD EPYC, Intel Xeon).", "a crystal's one-shot HSE06 single point in VASP, after one in r²SCAN+rVV10, 3 runs (6 atoms): 247 to 353 s each on 16 vCPUs (AMD EPYC).", "a crystal's single points in VASP, in r²SCAN+rVV10, r²SCAN, PBEsol and the LDA, with Bader's charges by critic2 (6 atoms): 265 s on 16 vCPUs (Intel Xeon)."]}